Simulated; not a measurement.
{"film": "amorphous In–Ga–Zn oxide (In:Ga:Zn = 1:1:2)", "defect": "one H in an oxygen vacancy", "method": "Plane-wave PAW DFT in VASP 6.6.1, with the potentials In_d, Ga_d_GW, Zn, O and H, at 450 eV, in a periodic amorphous cell of about 72 metal atoms, made self-consistent at the one k-point (¼, ¼, ¼). Each run begins with a rough one in PBEsol, which in a charged cell gives a BRMIX warning, as it starts from neutral atoms. Every run is a single point at a structure that r²SCAN relaxed in our DFT code, in a cell that a learned potential had quenched. A defect's structure is a minimum from a search about one site. It needn't be the lowest there, nor its charge the stable one. The cell has one defect for about 100 O, and a uniform background cancels any charge. Its O are matched to the perfect film's by the least movement, which also names any vacant site, and a distance from the defect is from the nearest of that site and its H. r²SCAN and LAK are meta-GGAs, and HSE06 is a screened hybrid. A quadrupole coupling, as NMR sees it, is C_Q = eQV_zz/h, where V_zz is the largest principal value in size of the electric field gradient at the nucleus, with the atoms at rest and no spin. η is that tensor's asymmetry, from 0 to 1, and near 1 the sign of C_Q means little. Q is 2.85783 for ²H, −25.58 for ¹⁷O, 772 for ¹¹⁵In, 107 for ⁷¹Ga and 122 for ⁶⁷Zn, in mb (Pyykkö, Mol. Phys. 116, 1328, 2018), the last good to 8%. The cores are frozen, so their polarisation is left out. The atoms described are any H, any hydroxyl's O, the nearest metal to any H on metal and, where electrons are trapped, the nearby metal or pair of metals whose spheres gain most s electrons in r²SCAN. Beside an H, those must also match the metals that hold the electrons in our DFT code. If that leaves no O or no metal, the most changed one is added, which is that within 4 Å whose 1s level the defect moves most, up or down. In, Ga and Zn count as bonded to O within 2.65, 2.35 and 2.5 Å, and to H within 2.45, 2.2 and 2.25, and H to O within 1.3.", "film's_making": "The film is modelled by 8 cubic, periodic and stoichiometric cells of 162 atoms, with no surface and no hydrogen of their own. A learned potential cooled each from a melt, at 30 K/ps from 1,900 to 700 K, at no pressure. Most compositions were cooled more slowly, but those like this one then tend to crystallise. r²SCAN relaxed the cells to zero pressure, though a cube keeps a shear stress of about 1 GPa, and aged them: it put a vacancy (neutral, and +2) or a proton at each O, or a hydride beside each metal atom, relaxed, undid that and relaxed again, and kept any form that was over 0.04 eV lower with no O–O or metal–metal bond. A wider search can still find lower ones. A sputtered or ALD film isn't made so, and its structure may differ.", "known_errors": "Against PySCF's r²SCAN with all electrons in 11 small molecules, the gradients at In, Ga and Zn were on average 10 to 12% too small with the usual potentials, and 2 to 4% with semicore ones, which free the next s and p shells. With either they were about 4% too small at O, and 3% too large at H. In four cells of amorphous InGaZnO₄, semicore potentials raised In's by 10%, Ga's by 9% and Zn's by 4%. No value here is corrected for that. In five defects' cells with the usual potentials, a cutoff of 600 eV or four k-points moved an element's in r²SCAN by under 1% on average. No larger cell was tried, and no second code has repeated a film.", "lab_check": "Against seven measured couplings of Zn, Ga and O in crystalline oxides and hydroxides, r²SCAN's median miss was 20%, which misses our bar of 15%, LAK's 20% and HSE06's 18%. r²SCAN's were 20 to 26% too small at three Ga, 43% at the one Zn, and up to 17% too large at three O. With semicore potentials, which we tried afterwards, its median miss was 18%. We found none at In or H, or in a film.", "series": "Quadrupole couplings: single H atoms in oxygen vacancies in amorphous In–Ga–Zn oxide (In:Ga:Zn = 1:1:2)", "cell": {"name": "cell 8, site 133", "atoms_with_no_defect": "In18 Ga18 Zn36 O90", "side_Å": 12.73, "film's_density_g/cm³": 5.67}, "charge": "−1", "hydrogen_is": "H on metal", "metals_about_the_vacant_site_in_the_perfect_film": "In2Zn2", "atoms_within_4_Å_of_the_defect_or_described_below,_by_their_numbers_in_this_cell,_xyz_in_Å": "the vacant site: 0.55 0.03 -0.20; H 161: 0.00 0.00 0.00; Zn 65: -0.53 -1.56 -0.32; In 8: -0.76 1.59 -0.73; O 102: 0.69 -2.25 1.09; Zn 47: 1.43 -0.73 2.19; O 88: 1.23 2.69 -0.35; O 117: -0.57 0.80 -2.64; O 112: 1.41 1.34 2.33; O 73: -1.00 2.56 1.19; In 13: 0.92 -0.63 -3.13; O 93: -2.82 1.13 -0.42; O 155: -2.40 -1.84 -0.67; O 74: -0.21 -2.24 -2.20; O 80: 2.46 -2.00 -1.72; Ga 24: 0.83 2.81 1.45; O 78: 3.70 1.01 0.42; Zn 52: 3.13 2.19 -1.04; Zn 43: 2.21 -3.03 -0.01; Zn 45: -2.89 1.82 1.49; O 81: 0.17 -0.68 3.70; Zn 38: -3.80 -0.59 -0.29; Zn 42: -1.71 -1.00 3.32", "about_this_form": ["Its H is bonded as at charge +1, and metals nearby trap the two further electrons. Except in Ga-rich films with no In, such forms nearly always lie over their site's form at +1 in HSE06, even with the Fermi level at the conduction edge."], "nuclei": [{"nucleus": "²H of atom 161", "is": "an H on metal", "neighbours_(and_how_many_O_each_metal_has)": "Zn at 1.68 Å (3 O), In at 1.91 Å (5 O); nearest O at 2.59 and 2.82 Å", "C_Q_MHz": {"r²SCAN": 0.057, "LAK": 0.059, "HSE06": 0.059}, "η": {"r²SCAN": 0.42, "LAK": 0.41, "HSE06": 0.42}}, {"nucleus": "¹⁷O of atom 102", "is": "the most changed O within 4 Å", "neighbours_(and_how_many_O_each_metal_has)": "Ga at 1.93 Å (4 O), Zn at 1.99 Å (3 O), Zn at 2.01 Å (4 O), Zn at 2.03 Å (4 O)", "from_the_defect_Å": 2.59, "in_the_perfect_film": "Ga at 1.88 Å (4 O), Zn at 1.97 Å (4 O), Zn at 1.99 Å (4 O), Zn at 2.13 Å (5 O)", "moved_from_there_Å": 0.14, "in_the_perfect_film_in_r²SCAN": {"C_Q_MHz": -2.06, "η": 0.43}, "C_Q_MHz": {"r²SCAN": 2.21, "LAK": 2.18, "HSE06": 2.23}, "η": {"r²SCAN": 0.49, "LAK": 0.53, "HSE06": 0.51}}, {"nucleus": "⁶⁷Zn of atom 65", "is": "the nearest metal to an H on metal", "neighbours": "O at 1.93, 1.99 and 2.02 Å; H at 1.68 Å; nearest metal In at 3.09 Å", "from_the_defect_Å": 1.68, "in_the_perfect_film": "O at 1.90, 1.97, 1.97 and 2.04 Å; nearest metal Zn at 2.96 Å", "moved_from_there_Å": 0.12, "in_the_perfect_film_in_r²SCAN": {"C_Q_MHz": -21.7, "η": 0.7}, "C_Q_MHz": {"r²SCAN": -20.2, "LAK": -20.4, "HSE06": -20.8}, "η": {"r²SCAN": 0.32, "LAK": 0.33, "HSE06": 0.32}}, {"nucleus": "¹¹⁵In of atom 13", "is": "a metal with a share of the trapped electrons", "neighbours": "O at 2.12, 2.18 and 2.50 Å; nearest metal Zn at 2.68 Å", "from_the_defect_Å": 3.03, "in_the_perfect_film": "O at 2.13, 2.15, 2.20, 2.21, 2.29 and 2.39 Å; nearest metal Zn at 3.07 Å", "moved_from_there_Å": 1.03, "s_electrons_gained_in_r²SCAN": 0.32, "in_the_perfect_film_in_r²SCAN": {"C_Q_MHz": 127, "η": 0.47}, "C_Q_MHz": {"r²SCAN": 413, "LAK": 413, "HSE06": 428}, "η": {"r²SCAN": 0.8, "LAK": 0.87, "HSE06": 0.82}}], "other_atoms_within_4_Å": {"columns": "the atom (and its neighbours), its distance from the defect in Å, C_Q in MHz in the perfect film in r²SCAN, the same here in r²SCAN, LAK and HSE06, and η here in r²SCAN", "rows": ["In 8 (5 O and 1 H, was 6 O) 1.91 -159 -175 -172 -186 0.41", "Zn 47 (4 O, was 5 O) 2.65 29.1 19.0 19.3 19.4 0.55", "O 88 (InGaZn2) 2.75 -1.94 -1.23 -1.15 -1.28 0.45", "O 117 (In2Ga) 2.80 4.45 4.14 3.75 4.42 0.33", "O 112 (InGaZn2) 2.98 -1.62 -2.19 -2.07 -2.28 0.71", "O 73 (InGaZn2) 2.99 1.88 2.02 1.82 2.19 0.52", "O 93 (InZn3) 3.07 3.10 3.04 2.88 3.15 0.19", "O 155 (In2Zn2) 3.10 2.08 1.81 1.72 1.87 0.90", "O 74 (In2Zn2) 3.11 2.14 1.54 1.49 1.61 0.23", "O 80 (InGaZn2) 3.17 3.80 -4.07 -3.86 -4.26 0.56", "Ga 24 (4 O) 3.25 16.0 16.1 16.2 16.7 0.47", "O 78 (In2Zn) 3.36 3.80 4.41 4.11 4.67 0.20", "Zn 52 (4 O) 3.47 -17.9 -30.2 -30.6 -31.6 0.81", "Zn 43 (4 O) 3.48 -24.7 -23.9 -24.1 -25.0 0.66", "Zn 45 (4 O) 3.72 -20.1 -20.2 -20.5 -21.3 0.50", "O 81 (Zn4) 3.77 -1.84 -1.86 -1.88 -1.82 0.84", "Zn 38 (4 O) 3.86 43.3 43.1 43.8 43.1 0.11", "Zn 42 (4 O) 3.87 -12.2 -10.7 -11.0 -11.2 0.99"]}, "run_times": ["r²SCAN ground state, with core levels and field gradients, in VASP, 2 runs (162 atoms): 448 to 724 s each on 16 vCPUs (AMD EPYC).", "LAK ground state, with core levels and field gradients, in VASP (162 atoms): 747 s on 16 vCPUs (Intel Xeon).", "HSE06 ground state, with core levels and field gradients, in VASP (162 atoms): 3,772 s on 16 vCPUs (Intel Xeon)."]}